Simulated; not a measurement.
{"formula": "CaLa2FeO6", "space_group": "C2/m", "property": "magnetic ground state among collinear orders", "method": {"name": "r²SCAN+U (U = 2.5 eV on Fe)", "program": "dft", "known_error": "On oxides and halides with a U in our tests, it told rightly whether a magnet has a net moment or is an antiferromagnet in 158 of 184, missed measured ordered moments by 0.3 μB on average, and gave an order to 10 of 11 that really have none. Its competing phases and elements may have used any of our builds. Put on one zero, their energies agreed within 0.13 meV per atom in nine of ten, but about one magnetic run in fifty ended in another state."}, "notes": ["The moments are spins alone, and a site's is that within a sphere whose radius is about 0.4 of its atom's shortest bond.", "A label such as O1 counts that element's sites, in the structure's order.", "In our tests on oxides, the gap in r²SCAN with a U missed measured ones by 0.5 eV on average, and was about as often too wide as too narrow."], "caution": "Some of these results are doubtful; see the notes after them.", "structure": {"cell": {"a": 9.909, "b": 5.538, "c": 5.704, "beta": 121.24}, "sites": [["Ca", "2a", 0, 0, 0], ["La", "4i", 0.2426, 0, 0.7312], ["Fe", "2d", 0, 0.5, 0.5], ["O", "4i", 0.2621, 0, 0.1514], ["O", "8j", 0.0621, 0.2654, 0.3408]], "relaxed_in": "r²SCAN+U (U = 2.5 eV on Fe)", "starting_structure": "a calculated one from the Materials Project"}, "values": {"magnetic_order": "antiferromagnetic", "kind_of_order_is_decided_in_this_method": true, "net_moment_μB_per_formula_unit": 0.0, "site_moments_μB": {"Fe": [3.31, -3.31], "O1": [0.12, -0.12]}, "list_of_orders": [{"order": "the ground state's order (spins opposed in all of the Fe–Fe pairs at 5.54 Å, half at 5.68 Å and all at 5.70 Å)", "energy_meV_per_magnetic_atom": -4.7}, {"order": "spins opposed in none of the Fe–Fe pairs at 5.54 Å, all at 5.68 Å and none at 5.70 Å", "energy_meV_per_magnetic_atom": -3.8}, {"order": "spins opposed in all of the Fe–Fe pairs at 5.54 Å, half at 5.68 Å and none at 5.70 Å", "energy_meV_per_magnetic_atom": -3.5}, {"order": "spins opposed in none of the Fe–Fe pairs at 5.54 Å, all at 5.68 Å and all at 5.70 Å", "energy_meV_per_magnetic_atom": -3.3}, {"order": "parallel spins", "energy_meV_per_magnetic_atom": 0}]}, "ground_state": {"method": "r²SCAN+U", "program": "dft", "energy_above_hull_meV_per_atom": 71}, "notes_on_the_results": {"notes": ["By their coarse meshes of k-points, the list's energies can be several meV off.", "The crystal's relaxation began in space group P-1 with 10 atoms in the primitive cell, and ended within 0.03 Å of the higher symmetry of space group C2/m.", "Spins are opposed in all of the Fe–Fe pairs at 5.54 Å and in half at 5.68 Å. The spins form alternating (1 1 −1) layers, 4.0 Å apart.", "This is the lowest state found from seven collinear starts. The list's distances and energies, per Fe, are from rougher runs with fewer k-points, on the structure relaxed from parallel spins. With the two compared states relaxed and with the full k-points, this state lies 4.7 meV per Fe below parallel spins. The list leaves out further states, from −1.1 up.", "The electrons with a U may settle in several states, and this is the lowest that a search found in this cell."]}}